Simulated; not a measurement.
{"formula": "Na9ScMo6O24", "space_group": "R-3", "property": "band gap", "method": {"name": "HSE06, without phonons or spin–orbit coupling, but for the values that name the coupling", "program": "dft"}, "notes": ["HSE06's band edges were sought on its k-mesh, at points where the ground state's bands lie at or near their edges, and where its own levels pointed to a narrower gap. So a place that symmetry doesn't fix is usually taken from those bands, and is only rough.", "Coordinates of k are in the reciprocal axes of the conventional cell."], "values": {"band_gap_eV": 5.72, "gap_type": "indirect, but nearly direct", "valence_top_at": "near k = (0.44, −0.33, 0.11)", "conduction_bottom_at": "Γ", "least_direct_gap_eV": 5.74, "least_direct_gap_at": "Γ", "band_gap_with_spin_orbit_eV": 5.71}, "structure": {"cell": {"a": 14.918, "c": 19.133}, "sites": [["Na", "18f", 0.0301, 0.2388, 0.2438], ["Na", "18f", 0.0276, 0.237, 0.0509], ["Na", "18f", 0.0257, 0.251, 0.4493], ["Sc", "6c", 0, 0, 0.2574], ["Mo", "18f", -0.0031, 0.8021, 0.3648], ["Mo", "18f", 0.0308, 0.207, 0.8563], ["O", "18f", 0.0011, 0.3987, 0.4927], ["O", "18f", 0.0218, 0.6415, 0.9894], ["O", "18f", 0.0579, 0.8262, 0.4472], ["O", "18f", 0.0579, 0.9226, 0.3175], ["O", "18f", 0.0721, 0.1382, 0.7988], ["O", "18f", 0.0771, 0.2113, 0.9412], ["O", "18f", 0.092, 0.5622, 0.8096], ["O", "18f", 0.0849, 0.5542, 0.2922]], "relaxed_in": "r²SCAN", "starting_structure": "a calculated one from the Materials Project"}, "ground_state": {"method": "r²SCAN", "program": "dft", "energy_above_hull_meV_per_atom": 15, "band_gap_eV": 4.61, "magnetic_order": "none"}, "notes_on_the_results": {"notes": ["At their nearest, the two edges' k-points lie 0.20 Å⁻¹ apart.", "The gap with spin–orbit coupling is HSE06's, less the 0.01 eV that the coupling takes from the gap in r²SCAN on this structure."], "on_the_method": {"known_error": "In our tests on 35 oxides of early transition metals to which it gave over 4 eV, HSE06's gap was always wider than the measured one, mostly an edge of absorption, by 1.0 eV on average."}}, "run_times": {"this_property": ["HSE06 single point with band energies (80 atoms, 4 k-points, bands at 3 k-points): 66 s on 32 vCPUs (AMD EPYC).", "r²SCAN+SOC single point with band energies (80 atoms, 3×3×3 k-mesh, with a search for the band edges over many further k-points): 2.6 min on 16 vCPUs (Intel Xeon).", "Together these used 76 vCPU-minutes.", "Of these, the runs added for a study of the band edges with spin–orbit coupling (methods run: r²SCAN+SOC) used 41 vCPU-minutes.", "A calculation may also rest on runs that weren't added for it."]}}